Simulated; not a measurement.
{"formula": "InPO4", "space_group": "Pnma", "property": "electronic permittivity and Born charges", "method": {"name": "HSE06 perturbation theory, with the ions held, on the structure from r²SCAN", "program": "dft", "known_error": "In our tests of HSE06 on 19 crystals without moments, the electronic permittivity was typically 2% from the measured one, and at worst 35% too low."}, "notes": ["Those differ slightly, which adds to the error of any difference between the runs, and can by itself fail a check.", "The indices and the reflectance, at normal incidence, hold well below the gap and above the vibrations, and the polarisability is by Clausius and Mossotti's relation. A single permittivity is a mean over directions, and the single index and the reflectance follow from the mean electronic permittivity. The principal indices are listed lowest first, and the birefringence is their spread.", "Tensors have x along a and y in the plane of a and b, and a Born tensor is that of the atom at its site's listed position, with a row for each direction of the field. An element's sites are numbered in the structure's order.", "The structure's stability wasn't tested in HSE06.", "The remaining notes are on the crystal's structure and ground state.", "A real form can lie above another if it is made at high pressure or temperature. DFT can also misrank two forms, as r²SCAN puts rutile above anatase, and hcp Co above bcc.", "The gap in r²SCAN is typically 20 to 30% too narrow, by our tests."], "caution": "Some of these results are doubtful; see the notes after them.", "structure": {"cell": {"a": 8.926, "b": 6.923, "c": 4.829}, "sites": [["In", "4a", 0, 0, 0], ["P", "4c", 0.1774, 0.25, 0.4822], ["O", "4c", 0.1219, 0.25, 0.7877], ["O", "4c", 0.3527, 0.25, 0.4611], ["O", "8d", 0.1256, 0.0639, 0.3459]], "relaxed_in": "r²SCAN", "starting_structure": "a calculated one from the Materials Project"}, "values": {"electronic_permittivity": 2.92, "refractive_index": 1.71, "principal_refractive_indices": [1.702, 1.706, 1.719], "birefringence": 0.016, "reflectance_below_the_gap": 0.069, "electronic_polarisability_Å3_per_formula_unit": 6.95, "electronic_permittivity_tensor": [[2.9, 0, 0], [0, 2.95, 0], [0, 0, 2.91]], "born_charges_e": [{"site": "In", "mean": 3.5, "tensor": [[3.36, -0.21, 0.24], [0.18, 3.72, 0.17], [0.01, -0.31, 3.42]]}, {"site": "P", "mean": 3.74, "tensor": [[3.99, 0, -0.31], [0, 3.35, 0], [0.14, 0, 3.89]]}, {"site": "O1", "mean": -1.89, "tensor": [[-1.46, 0, 0.77], [0, -1.62, 0], [0.75, 0, -2.6]]}, {"site": "O2", "mean": -1.93, "tensor": [[-3.03, 0, 0.13], [0, -1.71, 0], [-0.16, 0, -1.05]]}, {"site": "O3", "mean": -1.71, "tensor": [[-1.43, -0.43, -0.41], [-0.39, -1.87, -0.6], [-0.47, -0.69, -1.83]]}]}, "measured": ["Measured on InPO4 (orthorhombic, Cmcm): refractive index 1.608 (least principal value).", "Measured on InPO4 (orthorhombic, Cmcm): refractive index 1.623 (greatest principal value)."], "ground_state": {"method": "r²SCAN", "program": "dft", "energy_above_hull_meV_per_atom": 6, "magnetic_order": "none"}, "notes_on_the_results": {"notes": ["The field's k-mesh was a little too coarse. So HSE06's response is corrected by two thirds of the change that r²SCAN shows from that mesh to a converged one, since HSE06's electronic permittivity changed by about that share in our tests. Uncorrected, the mean electronic permittivity is 2.92.", "The remaining notes are on the crystal's structure and ground state.", "The crystal lies 6 meV per atom above another structure of this formula, a measured one (COD 2310636) in space group Cmcm."]}, "run_times": {"this_property": ["HSE06 single point (24 atoms, 12 k-points): 15 s on 16 vCPUs (AMD EPYC).", "HSE06 DFPT permittivity and Born charges with their ground state (24 atoms, 12 k-points): 11 min on 16 vCPUs (AMD EPYC).", "r²SCAN DFPT permittivity and Born charges with their ground state (24 atoms, 12 k-points): 39 s on 16 vCPUs (AMD EPYC).", "r²SCAN DFPT permittivity and Born charges with their ground state (24 atoms, 36 k-points, further k-points of its own for the field's response): 22 s on 16 vCPUs (AMD EPYC).", "Together these used 3.4 vCPU-hours."]}}